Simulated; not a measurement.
{"formula": "BaCu2Ga", "space_group": "R-3m", "property": "electron–phonon coupling and superconductivity", "method": {"name": "Harmonic phonons and their coupling to the electrons by linear response in r²SCAN, without spin–orbit coupling, and then the isotropic Eliashberg equations, with an assumed μ* of 0.13, the conventional value (arXiv:cond-mat/9604124), which we take at the phonons' root mean square energy", "program": "dft", "known_error": "In our tests on 39 superconductors it gave 0.3 to 5.5 times the measured transition temperature, and typically 1.3 times, on 20 its λ was typically 1.5 times the value inferred from experiment, and a few metals that hardly superconduct, or don't, got transitions of up to 12 K."}, "notes": ["The mesh of phonons stands for a supercell 11 Å wide. The electrons' smearing of 0.4 eV, with which the phonons were calculated, can hide a weak charge-density wave. For the sums over the Fermi surface, the phonons and their coupling were interpolated onto a much denser mesh.", "Our own script gets the gap at 0 K, which is Δ and not 2Δ, from the isotropic transition by Mitrović's fit, the coherence length from that gap, and the penetration depth from λ and the plasma energy, as means over directions for a crystal without defects."], "caution": "Some of these results are doubtful; see the notes after them.", "structure": {"cell": {"a": 4.276, "c": 17.022}, "sites": [["Ba", "3a", 0, 0, 0], ["Cu", "6c", 0, 0, 0.1852], ["Ga", "3b", 0, 0, 0.5]], "relaxed_in": "r²SCAN", "starting_structure": "a calculated one from the Materials Project"}, "values": {"electron_phonon_coupling_lambda": 0.53, "lambda_by_the_element_that_moves": {"Ba": 0.2, "Cu": 0.14, "Ga": 0.2}, "three_lowest_branches_share_of_lambda_percent": 68, "most_strongly_coupled_share_of_the_zone_that_gives_half_of_lambda_percent": 38, "superconducting_temperature_K": 0.87, "superconducting_temperature_at_other_mu_star_K": {"0.10": 1.4, "0.16": 0.49}, "superconducting_temperature_anisotropic_K": 0.98, "superconducting_temperature_by_mcmillans_formula_K": 0.98, "superconducting_temperature_by_allen_and_dynes_formula_K": 1.0, "superconducting_gap_meV": 0.13, "london_penetration_depth_nm": 47, "coherence_length_nm": 750, "sommerfeld_coefficient_with_phonon_enhancement_mJ_per_K2_per_mol_of_formula_units": 6.3, "states_of_both_spins_at_fermi_level_per_eV_per_atom": 0.44, "plasma_energy_eV": 5.2, "root_mean_square_fermi_speed_1e6_m_per_s": 0.73, "coupling_weighted_logarithmic_mean_phonon_energy_meV": 8.5, "coupling_weighted_root_mean_square_phonon_energy_meV": 11, "lambda_times_mean_square_phonon_energy_meV2": 63, "phonon_energy_below_which_half_of_lambda_lies_meV": 7.7, "highest_phonon_energy_meV": 30}, "ground_state": {"method": "r²SCAN", "program": "dft", "energy_above_hull_meV_per_atom": 5, "magnetic_order": "none"}, "notes_on_the_results": {"notes": ["The anisotropic transition temperature is from equations that let the gap vary over the Fermi surface, and follow the density of states away from the Fermi level. At a quarter of that temperature, the middle 90% of the states at the Fermi level have gaps of 0.109 to 0.190 meV, a spread of 57% of their mean. With a transition under 1 K, that spread is unsure, and isn't among the values.", "With an eighth of the points on the mesh for the Fermi surface, λ comes out 2% lower, and the transition within 0.1 K. The full mesh's density of states is within 3% of the converged one. The phonons' own mesh wasn't refined. At q = (0, 0, 1.5) and q = (0.5, 0, 0.5) in the reciprocal axes of the cell that is given, where a distortion would double the primitive cell, the phonons are merely interpolated, so an instability there could be missed."]}, "run_times": {"this_property": ["r²SCAN single point (4 atoms, 108 k-points): 3 s on 4 vCPUs (AMD EPYC).", "r²SCAN relaxation (4 atoms, 500 k-points, 4 steps): 9 s on 4 vCPUs (AMD EPYC).", "r²SCAN relaxation (4 atoms, 2,560 k-points, 4 steps): 14 s on 16 vCPUs (AMD EPYC).", "r²SCAN DFPT electron–phonon coupling with its ground state, Boltzmann resistivity and Eliashberg equations (4 atoms, 432 k-points, 16-point q-mesh, 8,192-point fine k- and q-mesh): 15 min on 16 vCPUs (AMD EPYC).", "Together these used 4.0 vCPU-hours."]}}